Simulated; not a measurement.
{"formula": "TiMn2Pt9", "space_group": "P4/mmm", "property": "plasma frequency and Fermi velocity", "method": {"name": "r²SCAN", "program": "The DFT code and BoltzTraP2 26.3.1", "known_error": "In our tests on 28 metals, its plasma frequencies missed the measured ones by 13% in the median and were mostly too high, most of all in the magnets Fe and FeSn, at 1.7 and 2.6 times the measured."}, "notes": ["BoltzTraP2 interpolated the bands from 5000 irreducible k-points. The sums over the Fermi surface are at 300 K, without spin–orbit coupling. The plasma frequency is Drude's, unscreened. All electrons are taken to have one mean free path λ, which isn't calculated. Correlations that make electrons heavier are left out.", "These are the figures of the magnetic order that is given, and can change much with that order.", "The remaining notes are on the crystal's structure and ground state.", "r²SCAN can give a metal moments that are too large, or that the real one lacks, and can choose the wrong order."], "structure": {"cell": {"a": 3.915, "c": 11.737}, "sites": [["Ti", "1a", 0, 0, 0], ["Mn", "2g", 0, 0, 0.3358], ["Pt", "1c", 0.5, 0.5, 0], ["Pt", "2e", 0, 0.5, 0.5], ["Pt", "2h", 0.5, 0.5, 0.3321], ["Pt", "4i", 0, 0.5, 0.164]], "relaxed_in": "r²SCAN", "starting_structure": "a calculated one from the Alexandria database"}, "values": {"plasma_frequency_eV": 4.35, "rms_fermi_velocity_1e5_m_per_s": 3.64, "resistivity_times_mean_free_path_1e-16_ohm_m2": 10.8, "lowest_plasma_frequency_eV": 3.95, "highest_plasma_frequency_eV": 4.53, "resistivity_times_mean_free_path_along_best_axis_1e-16_ohm_m2": 10.0, "resistivity_times_mean_free_path_along_worst_axis_1e-16_ohm_m2": 13.0, "spin_polarisation_of_current_percent": 5}, "ground_state": {"method": "r²SCAN", "program": "dft", "energy_above_hull_meV_per_atom": 5, "magnetic_order": "ferromagnetic"}, "notes_on_the_results": {"notes": ["The plasma frequency is 4.53 eV in the ab plane and 3.95 along c, with a root mean square of 4.35.", "The resistivity times λ is 10.0 × 10⁻¹⁶ Ω m² in the ab plane and 13.0 along c, with a harmonic mean of 10.8.", "The mean plasma frequency is 3.14 eV for the majority spin and 3.00 eV for the minority spin, which add in squares. In these sums the two spins have 0.52 and 0.30 states per eV and atom, with root-mean-square velocities of 3.30 and 4.17 × 10⁵ m/s. With one relaxation time, the current's spin polarisation is 5%, in favour of the majority spin."]}, "run_times": {"this_property": ["r²SCAN single point with band energies, 31 runs (12 atoms, 648 k-points, spin-polarised): from 23 s (bands at 56 k-points) to 56 s (bands at 320 k-points) on 16 vCPUs (AMD EPYC), summing to 19 min.", "BoltzTraP2, band interpolation and Boltzmann transport, 5 runs (12 atoms): from 9 s (21 bands, 56 irreducible k-points) to 48 s (21 bands, 1,800 irreducible k-points) on 4 vCPUs (AMD EPYC), summing to 99 s.", "BoltzTraP2, band interpolation and Boltzmann transport (12 atoms, 21 bands, 5,000 irreducible k-points): 2.0 min on 32 vCPUs (AMD EPYC).", "Together these used 6.3 vCPU-hours."]}}